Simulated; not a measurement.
{"formula": "Cs3Ag2NiCl9", "space_group": "P-3m1", "property": "magnetic ground state among collinear orders", "method": {"name": "r²SCAN+U+rVV10 (U = 2.4 eV on Ni)", "program": "dft", "known_error": "On oxides and halides with a U in our tests, it told rightly whether a magnet has a net moment or is an antiferromagnet in 158 of 184, missed measured ordered moments by 0.3 μB on average, and gave an order to 10 of 11 that really have none. Its competing phases and elements may have used any of our builds. Put on one zero, their energies agreed within 0.13 meV per atom in nine of ten, but about one magnetic run in fifty ended in another state."}, "notes": ["The moments are spins alone, and a site's is that within a sphere whose radius is about 0.4 of its atom's shortest bond."], "caution": "Some of these results are doubtful; see the notes after them.", "values": {"magnetic_order": "antiferromagnetic", "kind_of_order_is_decided_in_this_method": true, "net_moment_μB_per_formula_unit": 0.0, "site_moments_μB": {"Ag": [0.1, -0.1], "Ni": [1.59, -1.59]}, "list_of_orders": [{"order": "the ground state's order (spins opposed in none of the Ni–Ni pairs at 7.13 Å and all at 8.74 Å)", "energy_meV_per_magnetic_atom": -32}, {"order": "spins opposed in 2/3 of the Ni–Ni pairs at 7.13 Å and none at 8.74 Å", "energy_meV_per_magnetic_atom": -8.8}, {"order": "parallel spins", "energy_meV_per_magnetic_atom": 0}, {"order": "spins opposed in 2/3 of the Ni–Ni pairs at 7.13 Å and all at 8.74 Å", "energy_meV_per_magnetic_atom": 6.9}]}, "structure": {"cell": {"a": 7.127, "c": 8.743}, "sites": [["Cs", "1a", 0, 0, 0], ["Cs", "2d", "1/3", "2/3", 0.3358], ["Ag", "2d", "1/3", "2/3", 0.829], ["Ni", "1b", 0, 0, 0.5], ["Cl", "3e", 0.5, 0, 0], ["Cl", "6i", 0.1595, 0.8405, 0.6598]], "relaxed_in": "r²SCAN+U+rVV10 (U = 2.4 eV on Ni)", "starting_structure": "a calculated one from the Alexandria database"}, "ground_state": {"method": "r²SCAN+U+rVV10", "program": "dft", "energy_above_hull_meV_per_atom": 40}, "notes_on_the_results": {"notes": ["By their coarse meshes of k-points, the list's energies can be several meV off.", "Spins are parallel out to 7.13 Å, and opposed in all of the Ni–Ni pairs at 8.74 Å and in all at 11.28 Å. The spins form alternating (001) layers, 8.7 Å apart. With its spins parallel, the net moment is 1.17 μB per formula unit, which counts the spin outside the spheres too.", "This is the lowest state found from 11 collinear starts. The list's distances and energies, per Ni, are from rougher runs with fewer k-points, on the structure relaxed from parallel spins. With the full k-points, and relaxed only where that promised a gain, this state lies 28 meV per Ni below parallel spins. Relaxing this order promised next to no gain, so its structure is the one to which the parallel start relaxed. The list leaves out the state without moments, which lies at +1039.", "The electrons with a U may settle in several states, and this is the lowest that a search found in this cell.", "The ground state's Fermi level lies about 0.4 eV below a gap of about 1.7 eV, with 4 holes between them for every 30 atoms.", "The crystal comes out as a metal with its U, which suits insulators: a U favours moments, and an order of charges or orbitals that would open a gap can be missed."]}}